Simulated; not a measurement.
{"formula": "Pb3TeO6", "space_group": "R-3", "property": "electric field gradients and quadrupole couplings", "method": {"name": "r²SCAN", "program": "dft", "known_error": "In our tests on 74 crystals, 83 quadrupole couplings of various elements lay typically 10% from the measured ones, and within 25% four times in five, though small ones can be far off."}, "notes": ["The gradients are for atoms at rest. Vzz is the tensor's principal value of largest size. A coupling is the size of eQVzz/h, for the isotope's tabulated quadrupole moment Q (Stone, IAEA, INDC(NDS)-0833, 2021). A site's number counts its element's sites in the structure's order.", "Spin–orbit coupling is left out, which can move the gradients at and beside Pb and Te. In our tests it moved some heavy elements' by next to nothing, and Bi's in Bi₂Se₃ by over half.", "We haven't compared a gradient at Pb with measurement, so the known error doesn't cover it.", "The remaining notes are on the crystal's structure and ground state.", "The gap in r²SCAN is typically 20 to 30% too narrow, by our tests.", "With spin–orbit coupling a gap in r²SCAN is usually too narrow, so it needn't be nearer the real one than the gap without."], "structure": {"cell": {"a": 10.413, "c": 10.856}, "sites": [["Pb", "18f", 0.0363, 0.2602, 0.2057], ["Te", "3a", 0, 0, 0], ["Te", "3b", 0, 0, 0.5], ["O", "18f", 0.0098, 0.156, 0.896], ["O", "18f", 0.0553, 0.1766, 0.4005]], "relaxed_in": "r²SCAN", "starting_structure": "a calculated one from the Alexandria database"}, "values": {"sites": {"Pb": {"Vzz_1e21_V_per_m2": -13.5, "asymmetry": 0.69}, "Te1": {"Vzz_1e21_V_per_m2": -2.61, "asymmetry": 0.0}, "Te2": {"Vzz_1e21_V_per_m2": 2.72, "asymmetry": 0.0}, "O1": {"Vzz_1e21_V_per_m2": 9.47, "asymmetry": 0.42, "Vzz_axis": "towards a neighbouring Te", "isotope": "17O", "quadrupole_coupling_size_MHz": 5.86, "highest_NQR_line_MHz": 1.7}, "O2": {"Vzz_1e21_V_per_m2": 12.0, "asymmetry": 0.25, "Vzz_axis": "towards a neighbouring Te", "isotope": "17O", "quadrupole_coupling_size_MHz": 7.43, "highest_NQR_line_MHz": 2.2}}}, "ground_state": {"method": "r²SCAN", "program": "dft", "energy_above_hull_meV_per_atom": 48, "magnetic_order": "none"}, "notes_on_the_results": {"notes": ["By Löwdin's projections, O1's p orbital along the axis of Vzz holds 1.51 electrons, and the two across it 1.76 each on average; O2's p orbital along the axis of Vzz holds 1.47 electrons, and the two across it 1.79 each on average. These counts move charge from anions to cations, so they compare only between sites with like neighbours, and to about 0.03 electron. In our tests such counts followed large changes of a gradient, but not always those of about 10%."]}, "run_times": {"this_property": ["r²SCAN single point with electric field gradients (20 atoms, 128 k-points): 14 s on 16 vCPUs (Intel Xeon).", "r²SCAN single point (20 atoms, 128 k-points): 17 s on 16 vCPUs (Intel Xeon).", "Together these used 8.3 vCPU-minutes."]}}